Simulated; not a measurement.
{"formula": "BaSiN2", "space_group": "Cmce", "property": "point defect", "of": {"defect": "P on Si's site"}, "method": {"name": "HSE06 supercell at one k-point, with the atoms held where r²SCAN left them after a search in PBEsol, and corrected for its size", "program": "VASP 6.6.1, with our DFT code for the band gap and the permittivities, and pydefect 0.10.1 for the correction", "known_error": "Twenty donors' levels were 0.13 eV from measured ones on average, but the eight deeper than 0.1 eV were 0.3 off and the worst 1.2."}, "notes": ["Charges from +1 to −1 were calculated, in a supercell of 64 atoms whose images lie 9.9 Å apart. There, at one mean-value k-point, away from Γ, VASP relaxed eleven defect structures with PBEsol, and then, with r²SCAN, the best at each charge that the defect held. A relaxation stops, often at its first step in the second functional, once it is predicted to gain under 4 meV more in the first or 8 meV in the second, and that gain is counted. One that runs out of steps may have up to 50 meV left. The size correction (after Kumagai and Oba) uses a static permittivity of 14.2 to 15.8 by axis.", "Only the nearest neighbours are listed, so longer bonds may be left out.", "The remaining notes are on the crystal's structure and ground state.", "The gap in r²SCAN is typically 20 to 30% too narrow, by our tests."], "caution": "Some of these results are doubtful; see the notes after them.", "values": {"host_band_gap_eV": 4.12, "stable_charges": [1, -1], "transition_levels": [{"charges": "+1/-1", "above_valence_band_eV": 3.31, "below_conduction_band_eV": 0.81}]}, "structure": {"cell": {"a": 5.612, "b": 11.447, "c": 7.594}, "sites": [["Ba", "8f", 0, 0.1639, 0.0639], ["Si", "8f", 0, 0.0487, 0.6402], ["N", "8e", 0.25, 0.4045, 0.25], ["N", "8f", 0, 0.1012, 0.4201]], "relaxed_in": "r²SCAN", "starting_structure": "a measured one from the Crystallography Open Database"}, "ground_state": {"method": "r²SCAN", "program": "our DFT code", "energy_above_hull_meV_per_atom": 0, "magnetic_order": "none"}, "notes_on_the_results": {"notes": ["VASP then ran HSE06 on four of the defect's structures and on the perfect cell, with the atoms held. Those are the states that were stable in r²SCAN or might become so, and the hybrid hasn't tested any other charge. The valence-band top is the perfect cell's highest level, moved by r²SCAN's step from its k-point to the true top, and the gap of 4.1 eV is HSE06's by our DFT code.", "As the Fermi level rises through the gap, the defect's charge goes from +1 to −1. (+1/−1) lies 3.31 eV above the valence-band top and 0.81 eV below the conduction-band bottom. It takes more than one electron at once (negative U), and there the charge 0 lies 0.64 eV higher.", "Counting from the valence-band top, the study from r²SCAN's energies, in the same gap, has (+1/−1) at 3.29 eV.", "At a charge of +1, it has 4 N at 1.64 to 1.69 Å, where Si had 4 N at 1.72 to 1.78 Å. At a charge of −1, it has 3 N at 1.71 Å, where Si had 4 N at 1.72 to 1.78 Å (of which 1 N is now 3.04 Å away), and lies 0.8 Å off the site.", "At a charge of +1 at least one starting structure didn't settle, or rearranged the whole cell, and is left out.", "HSE06 often makes so wide a gap too narrow, by a few tenths of an eV or, in the widest, by over 2 eV, so levels may lie further from one edge or both than is given, and one just inside the true gap may be missed."]}, "run_times": {"this_property": ["Our DFT code, r²SCAN single point (16 atoms, 45 k-points): 7 s on 4 vCPUs (AMD EPYC).", "Our DFT code, HSE06 single point with band energies (16 atoms, 32 k-points, bands at 4 k-points): 44 s on 16 vCPUs (AMD EPYC).", "Our DFT code, r²SCAN single point with band energies (16 atoms, 90 k-points, bands at 4 k-points): 12 s on 4 vCPUs (AMD EPYC).", "Our DFT code, r²SCAN DFPT Γ-point phonons, permittivity and Born charges with their ground state (16 atoms, 45 k-points, further k-points of its own for the field's response): 33 s on 16 vCPUs (AMD EPYC).", "pydefect, finite-size charge corrections, 19 runs: 2 to 5 s each on 4 vCPUs (AMD EPYC), summing to 58 s.", "Its runs, timed or not, include those on the perfect crystal, and the semilocal search for the defect's structures."]}}